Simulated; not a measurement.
{"formula": "Mg2TiIr3", "space_group": "Cmmm", "property": "Bader charges", "method": {"name": "r²SCAN, with Bader's analysis of the density", "program": "our DFT code", "known_error": "In our tests on over 100 crystals, our DFT code's and VASP's mean charges of an element differed by 0.01 e in the median, and by about 0.3 e at most, in perchlorates, where our DFT code's match a calculation with all the electrons."}, "notes": ["Sites are numbered by element in the order of the structure's list, and are given only where an element's atoms differ by 0.05 e or more.", "A Bader charge is not an oxidation state: in a salt it's usually smaller, and in an alloy it also counts how the atoms share the space.", "Our own script averages the atoms' charges, and gives any maximum of the density on a bond between two like atoms of a non-metal or metalloid to those atoms.", "Electrons between the atoms, as in an electride, count as an atom's unless the density has a maximum there.", "The values leave out spin–orbit coupling."], "values": {"mean_charges_e": {"Mg": 1.62, "Ti": 1.62, "Ir": -1.62}, "charges_of_unlike_sites_e": {"Ir1": -1.68, "Ir2": -1.59}, "mean_basin_volumes_Å3": {"Mg": 4.8, "Ti": 8.5, "Ir": 23.3}}, "structure": {"cell": {"a": 4.36, "b": 13.061, "c": 6.177}, "sites": [["Mg", "2a", 0, 0, 0], ["Mg", "2d", 0, 0, 0.5], ["Mg", "4i", 0, 0.3331, 0], ["Ti", "4j", 0, 0.3366, 0.5], ["Ir", "4l", 0, 0.5, 0.2537], ["Ir", "8n", 0, 0.1692, 0.2585]], "relaxed_in": "r²SCAN", "starting_structure": "a calculated one from the Alexandria database"}, "ground_state": {"method": "r²SCAN", "program": "our DFT code", "energy_above_hull_meV_per_atom": 0, "magnetic_order": "none"}, "run_times": {"this_property": ["Our DFT code, r²SCAN single point with Bader charges (12 atoms, 480 k-points): 43 s on 4 vCPUs (AMD EPYC)."]}}